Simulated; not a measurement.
{"formula": "SrSiO3", "space_group": "P-1", "property": "Raman spectrum", "method": {"name": "harmonic modes at Γ, from force constants, Born charges and Raman tensors by perturbation theory in r²SCAN, with Placzek's formula for a powder's areas at 532 nm and 300 K, off resonance", "program": "The DFT code, with our own scripts for the modes, their symmetries and their areas", "known_error": "In our tests on 40 insulators, half of 110 measured Raman lines were met within 1.4%, and nine in ten within 7%; the line of largest area was the one that is measured strongest in 8 of 10 crystals (whose spectra we took from memory), and no efficiency was set against a measured one."}, "notes": ["Strongest means of largest area. Widths aren't calculated, and a narrow line may stand taller.", "Only a few kinds of bond are examined in naming a mode's motion, so it may also stretch others.", "The remaining notes are on the crystal's structure and ground state.", "A real form can lie above another if it is made at high pressure or temperature. DFT can also misrank two forms, as r²SCAN puts rutile above anatase, and hcp Co above bcc.", "The gap in r²SCAN is typically 20 to 30% too narrow, by our tests."], "caution": "The crystal's structure or ground state is in some doubt; see the notes after the results.", "structure": {"cell": {"a": 6.944, "b": 6.957, "c": 9.705, "alpha": 69.54, "beta": 83.24, "gamma": 75.49}, "sites": [["Sr", "2i", 0.0789, 0.4124, 0.3373], ["Sr", "2i", 0.2402, 0.251, 0.9976], ["Sr", "2i", 0.4127, 0.7704, 0.349], ["Si", "2i", 0.0445, 0.0179, 0.7044], ["Si", "2i", 0.2691, 0.7698, 0.9786], ["Si", "2i", 0.3849, 0.6636, 0.7071], ["O", "2i", 0.0318, 0.7413, 0.3943], ["O", "2i", 0.1335, 0.6034, 0.0554], ["O", "2i", 0.1363, 0.1009, 0.2611], ["O", "2i", 0.1373, 0.9937, 0.862], ["O", "2i", 0.2342, 0.8939, 0.622], ["O", "2i", 0.2731, 0.4756, 0.7377], ["O", "2i", 0.3822, 0.8371, 0.0824], ["O", "2i", 0.4254, 0.3718, 0.4004], ["O", "2i", 0.4403, 0.6866, 0.8612]], "relaxed_in": "r²SCAN", "starting_structure": "a calculated one from the Materials Project"}, "values": {"lines_allowed_by_symmetry": 45, "strongest_line_cm-1": 636, "strongest_line_percent_of_area": 24, "strongest_line_efficiency_1e-9_per_cm_per_sr": 26, "total_efficiency_1e-9_per_cm_per_sr": 110, "lines": [{"frequency_cm-1": 62, "symmetry": "Ag", "area_percent_of_strongest": 7, "kinetic_energy_and_motion": "Sr 71%, O 19%"}, {"frequency_cm-1": 76, "symmetry": "Ag", "area_percent_of_strongest": 6, "kinetic_energy_and_motion": "Sr 79%"}, {"frequency_cm-1": 79, "symmetry": "Ag", "area_percent_of_strongest": 2, "kinetic_energy_and_motion": "Sr 76%"}, {"frequency_cm-1": 100, "symmetry": "Ag", "area_percent_of_strongest": 15, "kinetic_energy_and_motion": "O 52%, Sr 25%, Si 23%"}, {"frequency_cm-1": 108, "symmetry": "Ag", "area_percent_of_strongest": 15, "kinetic_energy_and_motion": "Sr 76%, O 19%"}, {"frequency_cm-1": 111, "symmetry": "Ag", "area_percent_of_strongest": 6, "kinetic_energy_and_motion": "Sr 82%"}, {"frequency_cm-1": 124, "symmetry": "Ag", "area_percent_of_strongest": 12, "kinetic_energy_and_motion": "Sr 58%, O 29%"}, {"frequency_cm-1": 128, "symmetry": "Ag", "area_percent_of_strongest": 11, "kinetic_energy_and_motion": "Sr 81%, O 15%"}, {"frequency_cm-1": 144, "symmetry": "Ag", "area_percent_of_strongest": 2, "kinetic_energy_and_motion": "O 43%, Sr 40%, Si 17%"}, {"frequency_cm-1": 162, "symmetry": "Ag", "area_percent_of_strongest": 2, "kinetic_energy_and_motion": "Sr 58%, O 34%"}, {"frequency_cm-1": 168, "symmetry": "Ag", "area_percent_of_strongest": 2, "kinetic_energy_and_motion": "Sr 59%, O 32%"}, {"frequency_cm-1": 179, "symmetry": "Ag", "area_percent_of_strongest": 6, "kinetic_energy_and_motion": "Sr 65%, O 26%"}, {"frequency_cm-1": 193, "symmetry": "Ag", "area_percent_of_strongest": 2, "kinetic_energy_and_motion": "O 59%, Si 26%, Sr 16%; turns Si₃O₉ groups"}, {"frequency_cm-1": 206, "symmetry": "Ag", "area_percent_of_strongest": 4, "kinetic_energy_and_motion": "O 57%, Sr 30%"}, {"frequency_cm-1": 214, "symmetry": "Ag", "area_percent_of_strongest": 3, "kinetic_energy_and_motion": "O 66%, Si 23%"}, {"frequency_cm-1": 235, "symmetry": "Ag", "area_percent_of_strongest": 4, "kinetic_energy_and_motion": "O 69%, Sr 22%"}, {"frequency_cm-1": 237, "symmetry": "Ag", "area_percent_of_strongest": 2, "kinetic_energy_and_motion": "O 82%; bends Si₃O₉ groups"}, {"frequency_cm-1": 246, "symmetry": "Ag", "area_percent_of_strongest": 5, "kinetic_energy_and_motion": "O 68%, Sr 21%"}, {"frequency_cm-1": 291, "symmetry": "Ag", "area_percent_of_strongest": 12, "kinetic_energy_and_motion": "O 83%, Si 16%; bends Si₃O₉ groups"}, {"frequency_cm-1": 296, "symmetry": "Ag", "area_percent_of_strongest": 15, "kinetic_energy_and_motion": "O 81%, Si 17%; bends Si₃O₉ groups"}, {"frequency_cm-1": 321, "symmetry": "Ag", "area_percent_of_strongest": 19, "kinetic_energy_and_motion": "O 97%; bends Si₃O₉ groups"}, {"frequency_cm-1": 335, "symmetry": "Ag", "area_percent_of_strongest": 9, "kinetic_energy_and_motion": "O 90%; bends Si₃O₉ groups"}, {"frequency_cm-1": 346, "symmetry": "Ag", "area_percent_of_strongest": 16, "kinetic_energy_and_motion": "O 95%; bends Si₃O₉ groups"}, {"frequency_cm-1": 369, "symmetry": "Ag", "area_percent_of_strongest": 7, "kinetic_energy_and_motion": "O 82%, Si 16%; bends Si₃O₉ groups"}, {"frequency_cm-1": 379, "symmetry": "Ag", "area_percent_of_strongest": 9, "kinetic_energy_and_motion": "O 79%, Si 19%; bends Si₃O₉ groups"}, {"frequency_cm-1": 403, "symmetry": "Ag", "area_percent_of_strongest": 11, "kinetic_energy_and_motion": "O 78%, Si 18%; bends Si₃O₉ groups"}, {"frequency_cm-1": 445, "symmetry": "Ag", "area_percent_of_strongest": "<1", "kinetic_energy_and_motion": "O 65%, Si 35%; bends Si₃O₉ groups"}, {"frequency_cm-1": 459, "symmetry": "Ag", "area_percent_of_strongest": 2, "kinetic_energy_and_motion": "O 79%, Si 21%; bends Si₃O₉ groups"}, {"frequency_cm-1": 466, "symmetry": "Ag", "area_percent_of_strongest": 4, "kinetic_energy_and_motion": "O 74%, Si 25%; bends Si₃O₉ groups"}, {"frequency_cm-1": 484, "symmetry": "Ag", "area_percent_of_strongest": 4, "kinetic_energy_and_motion": "O 83%, Si 17%; bends Si₃O₉ groups"}, {"frequency_cm-1": 494, "symmetry": "Ag", "area_percent_of_strongest": 5, "kinetic_energy_and_motion": "O 73%, Si 26%; bends Si₃O₉ groups"}, {"frequency_cm-1": 497, "symmetry": "Ag", "area_percent_of_strongest": 5, "kinetic_energy_and_motion": "O 84%, Si 15%; bends Si₃O₉ groups"}, {"frequency_cm-1": 579, "symmetry": "Ag", "area_percent_of_strongest": 2, "kinetic_energy_and_motion": "O 74%, Si 26%; bends Si₃O₉ groups"}, {"frequency_cm-1": 636, "symmetry": "Ag", "area_percent_of_strongest": 100, "kinetic_energy_and_motion": "O 78%, Si 21%; stretches Si–O symmetrically"}, {"frequency_cm-1": 727, "symmetry": "Ag", "area_percent_of_strongest": 2, "kinetic_energy_and_motion": "Si 51%, O 48%; stretches Si–O"}, {"frequency_cm-1": 731, "symmetry": "Ag", "area_percent_of_strongest": "<1", "kinetic_energy_and_motion": "O 53%, Si 47%; stretches Si–O"}, {"frequency_cm-1": 856, "symmetry": "Ag", "area_percent_of_strongest": "<1", "kinetic_energy_and_motion": "O 81%, Si 19%; stretches Si–O antisymmetrically"}, {"frequency_cm-1": 914, "symmetry": "Ag", "area_percent_of_strongest": 2, "kinetic_energy_and_motion": "O 67%, Si 33%; stretches Si–O"}, {"frequency_cm-1": 926, "symmetry": "Ag", "area_percent_of_strongest": "<1", "kinetic_energy_and_motion": "O 83%, Si 17%; stretches Si–O"}, {"frequency_cm-1": 936, "symmetry": "Ag", "area_percent_of_strongest": 3, "kinetic_energy_and_motion": "O 68%, Si 32%; stretches Si–O"}, {"frequency_cm-1": 944, "symmetry": "Ag", "area_percent_of_strongest": 14, "kinetic_energy_and_motion": "O 74%, Si 26%; stretches Si–O"}, {"frequency_cm-1": 971, "symmetry": "Ag", "area_percent_of_strongest": 38, "kinetic_energy_and_motion": "O 60%, Si 40%; stretches Si–O"}, {"frequency_cm-1": 981, "symmetry": "Ag", "area_percent_of_strongest": 3, "kinetic_energy_and_motion": "O 55%, Si 45%; stretches Si–O antisymmetrically"}, {"frequency_cm-1": 1022, "symmetry": "Ag", "area_percent_of_strongest": 29, "kinetic_energy_and_motion": "O 57%, Si 43%; stretches Si–O"}, {"frequency_cm-1": 1036, "symmetry": "Ag", "area_percent_of_strongest": 4, "kinetic_energy_and_motion": "O 52%, Si 47%; stretches Si–O antisymmetrically"}], "optical_modes_by_where_symmetry_allows_them": {"Raman": "45Ag", "infrared": "42Au"}, "mean_electronic_permittivity": 2.73}, "ground_state": {"method": "r²SCAN", "program": "dft", "energy_above_hull_meV_per_atom": 16, "magnetic_order": "none"}, "notes_on_the_results": {"notes": ["In the vibration at 636 cm⁻¹, with the largest move of an atom taken as 0.1 Å, the first-order changes of length include +0.01 to +0.08 Å for Si–O (1.60 to 1.69 Å long, and changing most at 1.69) and −0.09 to +0.02 Å for Sr–O (2.45 to 2.93 Å long, and changing most at 2.82).", "For the three strongest lines, the sites with at least 15% of the kinetic energy are: O4 (23%), O9 (20%) and O5 (15%) in the Ag line at 636 cm⁻¹; O6 (21%), Si3 (18%), O3 (16%) and Si1 (16%) in the Ag line at 971 cm⁻¹; O1 (30%) and Si1 (26%) in the Ag line at 1022 cm⁻¹. An element's sites are numbered in the structure's order.", "A separate calculation of its harmonic spectrum, by frozen waves, found no imaginary mode at its own wavevectors.", "The remaining notes are on the crystal's structure and ground state.", "The crystal lies 16 meV per atom above another structure of this formula, a measured one (COD 2006166) in space group C2/c."]}, "run_times": {"this_property": ["r²SCAN DFPT Γ-point phonons, permittivity and Born charges with their ground state (30 atoms, 24 k-points, further k-points of its own for the field's response): 94 s on 16 vCPUs (AMD EPYC).", "r²SCAN DFPT Raman tensors and χ⁽²⁾ with their ground state (30 atoms, 18 k-points, further k-points of its own for the field's response): 2.8 min on 16 vCPUs (AMD EPYC).", "Together these used 70 vCPU-minutes."]}}